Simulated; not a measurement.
{"fragment": "CH3CH2I", "formula": "C2H5I", "covered_by": "F*, 12 in the cell, or 11.8 a nm²", "face": "Ru(0001)", "about": "Part of a network of reactions for the thermal atomic layer deposition of Ru on itself. The slab was cut from the crystal at rev-vdW-DF2's lattice (a = 2.711, c = 4.276 Å), and is 6.4 Å thick, with its lowest 50% of atoms held. In rev-vdW-DF2's tests of this slab with Cl, CO and an adatom, a finer k-mesh than the energies' moved an energy of adsorption by up to 0.01 eV (0.5%), a wider cell (where the site was the same) by 0.01 eV (0.6%), and more held layers by 0.07 eV (3.3%), where the percentages are of those energies' mean size.", "method": "Plane-wave PAW DFT in our DFT code. rev-vdW-DF2 made the structures and vibrations, from starts that learned potentials proposed, and r²SCAN+rVV10, optB88-vdW and RPBE are single points on those structures. optB88-vdW is close kin to rev-vdW-DF2, so their agreement shows little. RPBE has no dispersion, so it binds large fragments too weakly, to the slab and to each other. A star marks what is adsorbed. Energies are electronic, with no zero-point energy unless they say so. PET-MAD ran with D3 dispersion. The slab is Ru64, with its lowest 32 atoms held, in a cell of 1.02 nm² by 25 Å, with a dipole correction. Its k-mesh is 2×2 shifted for structures and 3×3 shifted for energies, which are extrapolated from a Gaussian smearing of 0.2 eV. Each energy had a search for lower electronic states. rev-vdW-DF2's also tested for a magnet, and the other methods have spin only where it found one. In a bond or a structure the slab's atoms are marked (s) and the layer's (l), and z is from the slab's highest atom under the layer alone. Atoms count as bonded within 1.22 times the sum of their covalent radii plus 0.1 Å, and hollows of different stacking aren't told apart. Wavenumbers are with the slab held still, so by the reduced mass the stretch of a bond to one of its atoms is too low, by up to about half where that atom is much the lighter. The layer is held still too, so the stretch of a heavy atom's bond to one of its light atoms can be several times too low. The layer's copies are spectators, and whatever the equation names is added to them. Every structure has that same count, which stay whole on the slab but are arranged anew, and its energy is taken against the layer alone, as its own search arranged it, which needn't be the lowest way. What is added can squeeze the spectators into the rest of a small cell, which can cost more than on a wide face at this coverage. Only a metal atom that is added, bare or in a complex, may bond to spectators, and not if one of its ligands is their like. Any other bond to one counts as another species, and so as another step. Whether such a layer would form, or last at a process's temperature, isn't tested here.", "the_layer_alone_in_rev-vdW-DF2": {"copies_by_their_bonds": {"F to 3 Ru": 8, "F to 1 Ru": 4}}, "known_errors": ["Against 9 binding energies of H, O and small molecules on Ru, Rh and Ir, derived from measurements, the mean absolute error was 0.33 eV (29% of the mean size) in rev-vdW-DF2, 0.49 (43%) in r²SCAN+rVV10, 0.33 (29%) in optB88-vdW and 0.29 (25%) in RPBE. In rev-vdW-DF2, all of them were too strong. RPBE's error is mostly that of NH₃ and two alkanes, which it binds too weakly or not at all. In rev-vdW-DF2, 7 differences between them of over 0.2 eV (0.61 on average) were 25% off, and 100% had the right sign. So rev-vdW-DF2 missed our pass mark (0.2 eV and 25%, with differences under 50% off and 85% right in sign). Trends between faces are barely tested. No measured case had a halogen, a precursor or a large ligand, or was on Mo or a compound.", "That check is of clean faces. Among spectators only two values were checked, water's binding among O on Ru and CO's barrier to burning among O on Rh (with 0.44 of a layer, against the measured 0.5), and the mean absolute error was 0.18 eV (20% of the mean size) in rev-vdW-DF2, 0.33 (37%) in r²SCAN+rVV10, 0.18 (21%) in optB88-vdW and 0.27 (30%) in RPBE. These are too few for a pass.", "A lower arrangement may exist. A fragment that is no step's reactant has seldom had such a start.", "Of 161 random states and tops on covered faces, a search twice as long from another seed found one lower by over 0.1 eV for 29 (18%), by 1.12 eV at most, and only a higher one for 25. It found one for 1 of the 2 that had none.", "In 14 random cases with no spin in the narrower cells, VASP's r²SCAN+rVV10 gave the saddles' heights over their two ends within 0.008 eV of this program's on average (1.0% of their mean size), and 0.04 eV at worst."], "search": "The learned potential PET-MAD relaxed 72 starts, and then 48 changes to the lowest. Another learned potential relaxed the lowest again. DFT relaxed 5 of the proposed structures.", "reaction": "CH3CH2I(g) → CH3CH2I*", "its_energy_eV": {"covered": {"rev-vdW-DF2": -1.37, "r²SCAN+rVV10": -1.43, "optB88-vdW": -1.45, "RPBE": -0.25, "range": "1.20 eV, 107% of their mean size (0.08 eV without RPBE)", "signs": "agree"}, "clean": {"rev-vdW-DF2": -1.43, "r²SCAN+rVV10": -1.64, "optB88-vdW": -1.4, "RPBE": -0.44}}, "rise_from_the_clean_face_eV": {"rev-vdW-DF2": 0.06, "r²SCAN+rVV10": 0.21, "optB88-vdW": -0.05, "RPBE": 0.19, "range": "0.26 eV, 204% of their mean size (0.26 eV without RPBE)", "signs": "differ"}, "in_rev-vdW-DF2": {"bonded": "I to 1 Ru", "bonded_on_the_clean_face": "I to 3 Ru", "bonds_to_the_slab_Å": {"I8–Ru(s)": [2.69]}, "own_bonds_Å": {"C1–H2": 1.1, "C1–H3": 1.1, "C1–H4": 1.1, "C1–C5": 1.51, "C5–H6": 1.1, "C5–H7": 1.09, "C5–I8": 2.21}, "bader_charge_e": 0.56, "bader_charges_e": {"C1": 0.04, "H2": 0.03, "H3": 0.01, "H4": 0.05, "C5": -0.12, "H6": 0.06, "H7": 0.11, "I8": 0.37}, "work_function_eV": {"the_layer_alone": 7.5, "with_it": 6.2}, "wavenumbers_cm-1": "47 61 70 93 106 150 244 253 441 721 929 954 1039 1180 1212 1360 1402 1426 1445 2936 3000 3023 3045 3122", "to_the_nearest_spectators_Å": ["H7–F(l) 2.15", "I8–F(l) 2.94", "I8–F(l) 2.94"], "structure_Å": "C1 0.00 0.00 4.83; H2 0.94 -0.22 5.37; H3 -0.72 0.39 5.56; H4 -0.37 -0.94 4.41; C5 0.32 1.00 3.75; H6 0.67 1.98 4.10; H7 0.99 0.61 2.97; I8 -1.54 1.53 2.69; Ru(s) -1.50 1.34 0.01; F(l) 2.63 0.41 1.60; F(l) -4.37 1.41 1.89; F(l) -3.01 3.94 1.86"}, "run_times": ["a search for a fragment's layers with the learned potential PET-MAD (88 atoms): 1,569 s on 16 vCPUs (AMD EPYC).", "anneals by molecular dynamics, and relaxations with a learned potential, and not DFT (76 atoms): 120 s on one shared H100.", "relaxations with a learned potential, and not DFT, 2 runs (76 to 84 atoms): 2 s each on one shared H100.", "rev-vdW-DF2 relaxation of a slab in our DFT code, 9 runs (76 to 84 atoms): 44 to 371 s each on 16 vCPUs (AMD EPYC, Intel Xeon).", "rev-vdW-DF2 single point on a slab in our DFT code, with a search for lower electronic states, 4 runs (76 to 84 atoms): 115 to 775 s each on 16 vCPUs (AMD EPYC, Intel Xeon).", "a search for a fragment's poses with the learned potential PET-MAD (72 atoms): 176 s on 16 vCPUs (AMD EPYC).", "a search for a fragment's poses among spectators with the learned potential PET-MAD (84 atoms): 421 s on 16 vCPUs (AMD EPYC).", "r²SCAN+rVV10 single point on a slab in our DFT code, with a search for lower electronic states, 2 runs (76 to 84 atoms): 130 to 206 s each on 16 vCPUs (AMD EPYC).", "optB88-vdW single point on a slab in our DFT code, with a search for lower electronic states, 2 runs (76 to 84 atoms): 89 to 162 s each on 16 vCPUs (Intel Xeon).", "RPBE single point on a slab in our DFT code, with a search for lower electronic states, 2 runs (76 to 84 atoms): 51 to 146 s each on 16 vCPUs (AMD EPYC, Intel Xeon).", "rev-vdW-DF2 force constants of an adsorbate by finite differences in our DFT code, 2 runs (84 atoms): 370 to 401 s each on 16 vCPUs (AMD EPYC)."]}